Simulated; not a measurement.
{"property": "capture of carriers at a defect's level", "host": "4H-SiC", "formula": "SiC", "space_group": "P6_3mc", "defect": "a vacancy of C", "symbol": "v_C", "level": "(-1/-2)", "lies_on": "the quasi-cubic site of C", "series": ["Capture at the levels of v_C in 4H-SiC", "Capture at the (-1/-2) level of v_C in 4H-SiC, alone and with a neighbouring defect", "Capture at the (-1/-2) level of defects on a site of C in 4H-SiC", "Capture at the (-1/-2) level of a vacancy on a group-IV site, in several hosts"], "method": "Every value is calculated by DFT, and not measured, in our plane-wave PAW DFT code. Each is under its method's name: the screened hybrid HSE06; DD-r²SCAN, which is r²SCAN with a share of 1/ε∞ = 0.151 of unscreened exact exchange; the middle-range hybrid HISS; or plain r²SCAN, whose gap is too narrow. The cell has 160 sites, on r²SCAN's lattice, with a shifted 2×2×2 k-mesh and smooth cutoffs centred on 390 eV (HSE06, DD-r²SCAN, HISS and r²SCAN). Each charge's start came from a search of many sites, shapes and spins in r²SCAN and HSE06, on an earlier build. HSE06 relaxed those starts. To find two states that a downhill path joins, one charge's structure is then given the other charge and relaxed. Each method relaxed both states at those spins, and followed each along the line through the minima, with closed shells kept unpolarised. Lower electronic states were searched for at both minima's structures, and not at the other points. The points take a looser SCF tolerance than the default, which moved a test's energy by under 0.2 meV. Where the carrier leaves its orbital on the defect, the difference of the two curves is extended as a straight line. Levels have Kumagai and Oba's correction (Phys. Rev. B 89, 195205), and count from that method's own band edges. The ions beyond the cell are added, as a second vibration that a point charge displaces, to the relaxation energies, Huang–Rhys factors, light, barriers and cross-sections. Cross-sections follow Alkauskas, Yan and Van de Walle (Phys. Rev. B 90, 075202), on each method's anharmonic curves. All take HSE06's electron–phonon coupling with the bands within 26 meV of the edge, uncorrected for the cell's charge, and a point charge's Sommerfeld factor at HSE06's harmonic mean mass. That analysis is by our own code. There is no spin–orbit coupling, dispersion term, vibrational entropy or narrowing of the gap by vibrations.", "lab_check": {"result": "This kind missed most of the marks that were set before it was compared with measurements. Only its levels passed. The figures are HSE06's, mostly for Si, Ge and GaN, and no gate oxide or silicon nitride was checked.", "levels": "Passed in HSE06 and DD-r²SCAN, and missed in the other two. 55 of 57 were found, and missed by 0.13 eV on average (10% of the gap), and by up to 0.67. DD-r²SCAN's missed by 0.13, HISS's by 0.18 and r²SCAN's by 0.28. Differences within a host missed by 0.14 eV, which is 90% of their mean size, though those over 0.2 eV had the right sign in 93% of pairs. The only three in oxides (Ga₂O₃ and ZnO) were all about 0.4 eV too shallow (34 to 71% of their depth). HSE06's gaps of GaN and AlN are 8% too narrow, and the other hybrids' 5 to 16% too wide. Oxides' gaps may be further off.", "relaxation_energies": "Missed. 20 were too large by 0.17 eV on average (53% of the measured mean), as an offset and not a factor, and the other hybrids' were larger still. In GaN about 0.07 eV of that comes from how the measured ones are defined. Changes within a host were good to 28%, and those over 0.1 eV had the right sign in 96% of pairs. Ten phonon energies were 37% too low, largely as they leave out the ions beyond the cell.", "light": "Missed. All 16 energies were too low, by 0.45 eV on average (17%; DD-r²SCAN's missed by 12% and HISS's by 11%) and by up to 1.3 in ZnO, though changes over 0.2 eV within a host all had the right sign. Ten widths in GaN were within 11% on average, but their order was unreliable.", "cross_sections": "Missed badly. 30 of 44 got a value. The 16 that release under three times their relaxation energy were off by a median factor of 10, and by up to 10⁵. The other 14 were off by a median factor of about 6,000, and by up to 10¹⁰ or more, nearly all too low, as were all 7 at attractive centres.", "barriers": "Missed. The cross-sections' own had a value for only 11, which missed by 0.02 eV on average, or as much as their size. Of the 16 classical barriers on the curves, 8 were under 0.1 eV, and the rest were 0.12 to 2.3 eV. So a high barrier or a small cross-section here doesn't show that the real capture is slow."}, "known_error": "A random sample, of 69 levels of 25 defects, was repeated in HSE06 in a cell about twice as large, at one k-point. In gaps over 2 eV the levels moved by 0.3% of the gap on average, the relaxation energies by 1.5% of their mean and the barriers by 5% of theirs. In narrower gaps those were 1.3%, 7% and 27%, the last mostly in a few cases. Cross-sections typically moved under twofold, but at worst by over 10⁵ (in Ge). By the later, fuller set of those repeats, about one in nine distances between the minima, and one in seven Huang–Rhys factors, moved by 10% or more. Searching 26 crossings in all coordinates changed their barriers by about 20% of their mean, and lowered 5 by over 0.1 eV. In a small cell, VASP's HSE06 repeated 172 sums of the two relaxation energies to 0.3% of their mean in the wider gaps, and to 0.5% in the narrower. In one more it ended in another electronic state, and was 55% higher. A barrier that rests on an extended curve is rough. Searching 61 defects again, with three times the random moves, found a lower state at 7 of their 183 stable charges (4%).", "definitions": "Q is the mass-weighted distance along the straight line from the higher charge's minimum (x = 0) to the lower's (x = 1). A charge's relaxation energy is its energy at the other's structure above its own minimum. Its phonon energy is from the cell's curvature along Q about that minimum, and its Huang–Rhys factor counts the phonons in its relaxation. A barrier on the curves is the least classical energy at which the two states meet, with the carrier at its band's edge. Tunnelling or a crossing off the line can make a real activation energy far lower, and a repulsive centre's field adds to it. Marcus's is (released − λ)²/4λ, for the mean relaxation energy λ, where the two are within twofold. A capture is inverted if it releases more than the final charge's relaxation energy. Light's energies are vertical ones, between the level and that band's edge. They're given where they lie in the gap and both charges keep the carrier on the defect, and don't show that it glows. A width is at half height, for a Gaussian. It takes one vibration along the line for all those in the cell, and so is narrower than they would give wherever soft and stiff ones both take part. A cross-section is for direct capture by many phonons alone, into one final structure, and is the coefficient over √(3kT/m), with the density-of-states mass. It leaves out capture through excited or hydrogen-like states, other vibrations, Auger capture and light, so a real one can be far larger. The carrier is taken to be in its band, though many oxides trap holes by themselves. A host's atom between the sites, with an empty site beside it, has sometimes just swung aside by about 1 Å, with its bonds whole. A small v is a vacancy.", "notes_with_values_in_HSE06_unless_they_name_another_method": ["Some of these results are doubtful; see the notes after them."], "band_gap_eV": {"HSE06": 3.14, "DD-r²SCAN": 3.5, "HISS": 3.68, "r²SCAN": 2.61}, "level_above_valence_band_eV": {"HSE06": 2.73, "DD-r²SCAN": 2.9, "HISS": 3.08, "r²SCAN": 2.35}, "distance_between_the_minima_u½Å": {"HSE06": 2.57, "DD-r²SCAN": 2.44, "HISS": 2.87, "r²SCAN": 2.31}, "longest_move_of_an_atom_Å": {"HSE06": 0.37, "DD-r²SCAN": 0.36, "HISS": 0.42, "r²SCAN": 0.34}, "part_of_each_relaxation_energy_from_ions_beyond_the_cell_eV": 0.09, "states": [{"charge": -1, "net_spin_μB": 1, "structure_in_HSE06": "A 4-fold site of C is empty. Of the host's other atoms, these have drawn together: Si–Si from 3.08 to 2.53 Å.", "relaxation_energy_eV": {"HSE06": 0.59, "DD-r²SCAN": 0.62, "HISS": 0.68, "r²SCAN": 0.56}, "phonon_energy_meV": {"HSE06": 25, "DD-r²SCAN": 27, "HISS": 25, "r²SCAN": 27}, "Huang_Rhys_factor": {"HSE06": 21.0, "DD-r²SCAN": 21.0, "HISS": 24.0, "r²SCAN": 18.0}}, {"charge": -2, "net_spin_μB": 0, "structure_in_HSE06": "A 4-fold site of C is empty. Of the host's other atoms, these have drawn together: Si–Si from 3.08 to 2.49 Å, Si–Si from 3.08 to 2.46 Å and Si–Si from 3.08 to 2.47 Å.", "relaxation_energy_eV": {"HSE06": 0.74, "DD-r²SCAN": 0.76, "HISS": 0.88, "r²SCAN": 0.68}, "phonon_energy_meV": {"HSE06": 37, "DD-r²SCAN": 38, "HISS": 38, "r²SCAN": 37}, "Huang_Rhys_factor": {"HSE06": 18.0, "DD-r²SCAN": 18.0, "HISS": 22.0, "r²SCAN": 17.0}}], "electron_capture": {"reaction": "v_C(-1) + e⁻ → v_C(-2)", "centre": "repulsive", "energy_released_eV": {"HSE06": 0.41, "DD-r²SCAN": 0.61, "HISS": 0.6, "r²SCAN": 0.26}, "barrier_on_the_curves_eV": {"HSE06": 0.04, "DD-r²SCAN": 0.01, "HISS": 0.03, "r²SCAN": 0.07}, "Marcus's_barrier_eV": {"HSE06": 0.02, "DD-r²SCAN": 0.0, "HISS": 0.01, "r²SCAN": 0.05}, "absorbed_light_that_frees_the_carrier_eV": {"HSE06": 1.0, "DD-r²SCAN": 1.23, "HISS": 1.28, "r²SCAN": 0.82}, "doubts_on_the_cross_section": "With the coupling at v_C(-1) instead, HSE06 gives 3.2e-17 cm².", "direct_multiphonon_cross_section_at_300_K_cm²": {"HSE06": 3.7e-19, "DD-r²SCAN": 1.3e-18, "HISS": 8.2e-19, "r²SCAN": 9.2e-20}, "its_range_among_the_hybrids_in_decades": 0.5, "in_HSE06": {"coupling_eV_per_u½Å": 0.0039, "coupling_taken_at": "v_C(-2)", "Sommerfeld_factor_at_300_K": 0.014, "coefficient_at_300_K_cm³_per_s": 7.3e-12, "cross_section_cm²": {"150 K": 7.2e-20, "450 K": 7.3e-19}, "its_activation_energy_near_300_K_eV": 0.05}}, "hole_capture": {"reaction": "v_C(-2) + h⁺ → v_C(-1)", "centre": "attractive", "energy_released_eV": {"HSE06": 2.73, "DD-r²SCAN": 2.9, "HISS": 3.08, "r²SCAN": 2.35}, "barrier_rests_on_an_extended_curve_in": "DD-r²SCAN and HISS", "barrier_on_the_curves_eV": {"HSE06": "not found, as too few points count", "DD-r²SCAN": "over 2.5", "HISS": "over 2.5", "r²SCAN": "not found, as too few points count"}, "Marcus's_barrier_eV": {"HSE06": 1.61, "DD-r²SCAN": 1.76, "HISS": 1.71, "r²SCAN": 1.2}, "emitted_light_eV": {"HSE06": 2.14, "DD-r²SCAN": 2.27, "HISS": 2.4, "r²SCAN": 1.79}, "its_width_at_0_K_eV": {"HSE06": 0.35, "DD-r²SCAN": 0.36, "HISS": 0.37, "r²SCAN": 0.35}, "doubts_on_the_cross_section": "An attractive centre often captures much faster through its hydrogen-like states.", "direct_multiphonon_cross_section_at_300_K_cm²": {"DD-r²SCAN": "under 1e-24", "HISS": "under 1e-24"}, "in_HSE06": {"coupling_eV_per_u½Å": 0.037, "coupling_taken_at": "v_C(-1)", "Sommerfeld_factor_at_300_K": 27.0}}, "agreement_between_methods": {"the_level_lies": {"in the gap's upper half": "HSE06, DD-r²SCAN, HISS and r²SCAN"}, "the_lower_barrier_on_the_curves_is": {"the electron's": "DD-r²SCAN and HISS"}, "the_electron's_capture_is": {"not inverted": "HSE06, DD-r²SCAN, HISS and r²SCAN"}, "the_hole's_capture_is": {"inverted": "HSE06, DD-r²SCAN, HISS and r²SCAN"}, "range_of_λ_among_the_hybrids_as_percent_of_its_mean": 16}, "atoms_in_HSE06": {"orbital_that_takes_the_carrier": "By Löwdin's projections at x = 0.5 and one k-point, which can make like atoms differ, it has 25% on Si4 (mostly p), 23% on Si3 (mostly p), 8% on Si1 (mostly p) and 5% on C3 (mostly p), and 7% on the half of the atoms that is furthest from the defect.", "bonds_and_near_distances_that_change_most_Å_from_-1_to_-2": ["Si3–Si1 2.852 → 2.473", "Si4–Si1 2.866 → 2.488", "Si1–C3 1.938 → 2.137", "C2–Si1 1.940 → 2.125", "Si4–Si3 2.986 → 3.111", "Si1–C1 2.061 → 2.141", "Si2–Si1 2.531 → 2.462"], "shortest_distances_between_a_vacancy's_neighbours_Å": ["Si–Si 2.53 → 2.46 (3.08 in the perfect crystal)", "Si–Si 2.85 → 2.47 (3.08 in the perfect crystal)", "Si–Si 2.87 → 2.49 (3.08 in the perfect crystal)", "Si–Si 2.99 → 3.11 (3.08 in the perfect crystal)", "Si–Si 3.12 → 3.11 (3.08 in the perfect crystal)", "Si–Si 3.12 → 3.11 (3.08 in the perfect crystal)"], "columns": "atom | place at x = 0, in Å from the defect's middle | move to x = 1, in Å | moments at x = 0 and 1, in μB | Bader charges likewise", "nearest_atoms": ["Si1 | 1.33 -0.78 0.36 | -0.32 0.19 0.04 | 0.11 0.00 | 1.96 1.86", "Si2 | 0.20 -0.12 -1.80 | -0.06 0.03 -0.04 | 0.05 0.00 | 1.93 1.73", "Si3 | -1.50 -0.86 0.70 | 0.09 -0.12 0.00 | 0.20 0.00 | 1.91 1.71", "Si4 | -0.01 1.73 0.69 | 0.15 -0.01 0.00 | 0.20 0.00 | 1.91 1.71", "C1 | 1.47 -0.85 2.42 | 0.00 0.00 0.07 | 0.00 0.00 | -2.75 -2.76", "C2 | 3.06 0.02 -0.03 | -0.06 0.02 0.00 | 0.02 0.00 | -2.84 -2.77", "C3 | 1.51 -2.67 -0.03 | -0.04 0.03 0.00 | 0.02 0.00 | -2.84 -2.77"]}, "curves_in_HSE06": {"columns": "x | Q in u½Å | the cell's energy in eV above its own minimum, of v_C(-1) | of v_C(-2). Brackets mark a point that the curve leaves out, as one charge's electrons are changing their state there or before it, and a dash one that wasn't obtained.", "points": ["-1.74 | -4.48 | 2.560 | (3.683)", "-1.33 | -3.43 | 1.415 | (2.636)", "-0.95 | -2.45 | 0.645 | (1.899)", "-0.57 | -1.46 | 0.198 | 1.315", "0.00 | 0.00 | 0.000 | 0.652", "0.25 | 0.64 | 0.028 | 0.414", "0.50 | 1.29 | 0.111 | 0.210", "0.75 | 1.93 | 0.259 | 0.059", "1.00 | 2.57 | 0.497 | 0.000", "1.40 | 3.59 | (0.978) | 0.197", "1.67 | 4.31 | – | 0.629", "1.97 | 5.07 | – | 1.420", "2.28 | 5.86 | – | 2.610"]}, "host_crystal": {"primitive_cell_Å": ["3.0779 0.0000 0.0000", "-1.5390 2.6655 0.0000", "0.0000 0.0000 10.0772"], "supercell_matrix": [[0, 4, 0], [2, -1, -1], [-5, -2, 0]], "nearest_image_Å": 12.3, "means_over_directions_in_r²SCAN": {"optical_permittivity": 6.64, "static_permittivity": 10.0, "mean_longitudinal_optical_phonon_meV": 121}, "masses_of_one_band_and_valley_in_HSE06": {"electron": {"density_of_states": 0.35, "harmonic_mean": 0.34}, "hole": {"density_of_states": 1.6, "harmonic_mean": 0.68}}}, "notes_on_the_results": {"notes_with_values_in_HSE06_unless_they_name_another_method": ["v_C(-1) is never the lowest charge (a negative U), by at least 0.01 eV: 0 and -2 are equal at 2.74 eV from the valence band's edge.", "This level was among the lab check's worse misses: in HSE06 the electron's cross-section was about 2 decades too small."]}, "run_times": ["HSE06 relaxation and search for lower electronic states in our DFT code, 3 runs (159 atoms): 25 to 32 s each on one H200.", "HSE06 in our DFT code: both charges' relaxations, the points of both curves, and the searches for lower electronic states (159 atoms): 202 s on one H200.", "HSE06 relaxation of the perfect supercell, and band edges in the primitive cell, in our DFT code (160 atoms): 12 s on one H200.", "HSE06 electron–phonon couplings with the band edges in our DFT code (159 atoms): 115 s on one H200.", "DD-r²SCAN in our DFT code: both charges' relaxations, the points of both curves, and the searches for lower electronic states (159 atoms): 226 s on one H200.", "DD-r²SCAN relaxation of the perfect supercell, and band edges in the primitive cell, in our DFT code (160 atoms): 15 s on one H100.", "HISS in our DFT code: both charges' relaxations, the points of both curves, and the searches for lower electronic states (159 atoms): 230 s on one H100.", "HISS relaxation of the perfect supercell, and band edges in the primitive cell, in our DFT code (160 atoms): 33 s on one H200.", "r²SCAN in our DFT code: both charges' relaxations, the points of both curves, and the searches for lower electronic states (159 atoms): 481 s on 32 vCPUs (AMD EPYC).", "r²SCAN relaxation of the perfect supercell, and band edges in the primitive cell, in our DFT code (160 atoms): 17 s on 32 vCPUs (AMD EPYC)."]}